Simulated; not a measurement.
{"formula": "V4O7", "space_group": "P-1", "property": "relaxed structure and ground state", "method": {"name": "PBE", "program": "VASP 6.6.1", "in_general": "The crystal is relaxed with density functional theory in VASP, a plane-wave PAW code, using PBE, a GGA functional, with spin. DFT starts from a learned potential's guess (PET-MAD or PET-OMat) where that lies near the starting structure, and from the starting structure too where the guess goes far. A few collinear magnetic orders are tried wherever a moment survives, and the relaxation keeps the starting symmetry unless such an order lowers it. All this is at 0 K, for perfectly ordered crystals, without zero-point energy, spin–orbit coupling, a Hubbard U or long-range dispersion forces. VASP gives the energies, forces and stresses, and our own optimiser moves the atoms and the cell, with the stress corrected for the finite cutoff.", "caveats": ["The ground state's runs didn't search the filling of the open d or f shell, so a state of lower energy, perhaps with a gap, may have been missed."]}, "values": {"volume_Å3_per_atom": 10.2, "density_g_per_cm3": 4.67, "formation_energy_eV_per_atom": -2.34, "band_gap_eV": 0.0, "magnetic_order": "ferromagnetic", "net_spin_moment_μB_per_formula_unit": 6.0, "largest_atomic_spin_moment_μB": 1.26}, "structure": {"cell": {"a": 5.549, "b": 6.811, "c": 7.053, "alpha": 64.28, "beta": 70.5, "gamma": 75.04}, "sites": [["V", "2i", 0.1807, 0.1038, 0.2588], ["V", "2i", 0.1868, 0.0932, 0.7615], ["V", "2i", 0.2819, 0.629, 0.5847], ["V", "2i", 0.29, 0.6285, 0.0814], ["O", "2i", 0.027, 0.1707, 0.0197], ["O", "2i", 0.0837, 0.3895, 0.2556], ["O", "2i", 0.1695, 0.7741, 0.2982], ["O", "2i", 0.2048, 0.9471, 0.5648], ["O", "2i", 0.3539, 0.3337, 0.5927], ["O", "2i", 0.4014, 0.5333, 0.839], ["O", "2i", 0.4723, 0.8981, 0.86]], "relaxed_in": "PBE", "starting_structure": "a measured one from the Crystallography Open Database", "before_relaxation": {"space_group": "P-1", "cell": {"a": 5.514, "b": 6.797, "c": 7.004, "alpha": 63.97, "beta": 70.7, "gamma": 75.46}, "sites": [["V", "2i", 0.1816, 0.0997, 0.2593], ["V", "2i", 0.1856, 0.104, 0.7573], ["V", "2i", 0.2655, 0.6385, 0.5852], ["V", "2i", 0.296, 0.6242, 0.0789], ["O", "2i", 0.0247, 0.1714, 0.0194], ["O", "2i", 0.092, 0.4056, 0.254], ["O", "2i", 0.1695, 0.7746, 0.2974], ["O", "2i", 0.2045, 0.95, 0.5675], ["O", "2i", 0.3571, 0.328, 0.5918], ["O", "2i", 0.3945, 0.5276, 0.8405], ["O", "2i", 0.4582, 0.8896, 0.8714]]}}, "measured": ["Measured at an unlisted temperature: a = 5.514 Å, b = 6.797 Å, c = 7.004 Å, α = 63.97°, β = 70.70° and γ = 75.46° (Marezio et al., Journal of Solid State Chemistry 6, 419, 1973; COD 1528718). The relaxed volume is 1.6% larger. In the measured cell, the relaxed fractional coordinates put every atom within 0.13 Å of its measured place."], "notes_on_the_results": {"notes": ["Relaxed V₄O₇: space group P-1, 22 atoms in the primitive cell, 10.20 Å³ per atom, 4.67 g/cm³", "Neighbours: V1, V2, V3 and V4 have 6 O at 1.82 to 2.15 Å [VO₆ octahedron, uneven bonds, angles 77 to 106°]. O1 and O4 have 4 V at 1.97 to 2.12 Å. O2, O5, O6 and O7 have 3 V at 1.82 to 2.06 Å. O3 has 4 V at 2.01 to 2.15 Å. The shortest V–V distance is 2.77 Å.", "Formation energy: −2.340 eV per atom, from bcc V (space group Im-3m) and O₂ molecules.", "Magnetism: ferromagnetic, with a net moment of 6.00 μB per formula unit (μ₀M = 0.623 T). The moments within atomic spheres, whose radii are about 0.4 of each atom's shortest bond and so grow with it, are V1 1.07, V2 1.10, V3 1.26, V4 1.20, O2 −0.07, O5 −0.07, O6 −0.07, O7 −0.07 μB.", "This is the lowest state found from 25 collinear starts. On the structure relaxed from parallel spins, rougher runs with fewer k-points give the states these energies in meV per V, by the share of pairs that are opposed: parallel, 0; none of V4–V4 at 2.77 Å, none of V1–V2 at 2.78 Å, all of V3–V3 at 2.84 Å, none of V2–V4 at 3.02 Å, none of V1–V2 at 3.40 Å, none of V3–V4 at 3.50 Å and all of V2–V3 at 3.51 Å, +29; all of V4–V4 at 2.77 Å, none of V1–V2 at 2.78 Å, none of V3–V3 at 2.84 Å, half of V2–V4 at 3.02 Å, none of V1–V2 at 3.40 Å, none of V3–V4 at 3.50 Å and none of V2–V3 at 3.51 Å, +46. With each relaxed and with the full k-points, the best other state of short period (all of V4–V4 at 2.77 Å, none of V1–V2 at 2.78 Å, all of V3–V3 at 2.84 Å, half of V2–V4 at 3.02 Å, none of V1–V2 at 3.40 Å, none of V3–V4 at 3.50 Å and all of V2–V3 at 3.51 Å) lies 53 meV per V higher. An order that turns over less often, as with two layers up and two down, or unevenly, as with one spin in four, lies closer to parallel spins, at +18.8 meV per V with the full k-points, but isn't counted as the best other state. The list leaves out further states, from +68 up.", "Band gap (PBE): none, so it is a metal. The density of states at the Fermi level, averaged over about 0.1 eV, is 0.48 per eV per atom. Its spin polarisation is 100%, in favour of the majority spin. It is a half-metal: the minority spin has a gap of 2.95 eV, with the Fermi level 2.70 eV above the gap's lower edge."]}, "run_times": {"this_calculation": ["The learned potential PET-OMat, first guess at the structure, which DFT may not use (22 atoms): 8 s on 4 vCPUs (Intel Xeon).", "VASP, PBE single point, 32 runs: from 1.9 min (22 atoms, 64 k-points, light settings) to 1.9 h (44 atoms, 120 k-points, spin-polarised) on 32 vCPUs, summing to 6.4 h.", "The learned potential PET-OMat, finite-difference Hessian to precondition DFT's relaxation, 5 runs: from 11 s (22 atoms) to 16 s (44 atoms) on 4 vCPUs, summing to 65 s.", "VASP, PBE relaxation, 5 runs (spin-polarised): from 34 min (22 atoms, 100 k-points, 9 steps) to 1.8 h (44 atoms, 50 k-points, 8 steps) on 32 vCPUs, summing to 4.3 h.", "VASP, PBE single point with band energies (22 atoms, 240 k-points, bands at 391 k-points, spin-polarised): 40 min on 32 vCPUs (Intel Xeon).", "Together these used 365 vCPU-hours."]}}